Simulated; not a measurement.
{"formula": "BeCl2", "space_group": "Ibam", "property": "point defect", "of": {"defect": "interstitial H"}, "method": {"name": "HSE06 supercell at one k-point, with the atoms held where r²SCAN+rVV10 left them after a search in PBEsol, and corrected for its size", "program": "VASP 6.6.1, with our DFT code for the band gap and the permittivities, and pydefect 0.10.1 for the correction", "known_error": "Hydrogen's levels were 0.09 eV from measured ones on average in eight semiconductors, though in wide gaps it came out deep where a shallow state is also seen."}, "notes": ["Charges from +1 to −1 were calculated, in a supercell of 48 atoms whose images lie 10.4 Å apart. There, at one mean-value k-point, away from Γ, VASP relaxed ten defect structures with PBEsol, and then, with r²SCAN+rVV10, the best at each charge that the defect held. A relaxation stops, often at its first step in the second functional, once it is predicted to gain under 4 meV more in the first or 8 meV in the second, and that gain is counted. One that runs out of steps may have up to 50 meV left. The size correction (after Kumagai and Oba) uses a static permittivity of 3.0 to 4.8 by axis.", "Only the nearest neighbours are listed, so longer bonds may be left out.", "The remaining notes are on the crystal's structure and ground state.", "A real form can lie above another if it is made at high pressure or temperature. DFT can also misrank two forms, as r²SCAN puts rutile above anatase, and hcp Co above bcc.", "The gap of a halide in r²SCAN+rVV10 is typically 25 to 35% too narrow, by our tests."], "caution": "Some of these results are doubtful; see the notes after them.", "values": {"host_band_gap_eV": 7.85, "stable_charges": [1, -1], "transition_levels": [{"charges": "+1/-1", "above_valence_band_eV": 3.74, "below_conduction_band_eV": 4.11}]}, "structure": {"cell": {"a": 5.155, "b": 9.693, "c": 5.204}, "sites": [["Be", "4a", 0, 0, 0.25], ["Cl", "8j", 0.2129, 0.1135, 0]], "relaxed_in": "r²SCAN+rVV10", "starting_structure": "a measured one from the Crystallography Open Database"}, "ground_state": {"method": "r²SCAN+rVV10", "program": "our DFT code", "energy_above_hull_meV_per_atom": 16, "magnetic_order": "none"}, "notes_on_the_results": {"notes": ["VASP then ran HSE06 on three of the defect's structures and on the perfect cell, with the atoms held. Those are the states that were stable in r²SCAN or might become so, and the hybrid hasn't tested any other charge. The valence-band top is the perfect cell's highest level, moved by r²SCAN's step from its k-point to the true top, and the gap of 7.9 eV is HSE06's by our DFT code.", "As the Fermi level rises through the gap, the defect's charge goes from +1 to −1. (+1/−1) lies 3.74 eV above the valence-band top and 4.11 eV below the conduction-band bottom. It takes more than one electron at once (negative U), and there the charge 0 lies 0.14 eV higher.", "Counting from the valence-band top, the study from r²SCAN+rVV10's energies, in the same gap, has (+1/−1) at 3.69 eV.", "At a charge of +1, it has 1 Cl at 1.35 Å. At a charge of −1, it has 2 Be at 1.44 Å, and 2 Be atoms have moved 0.8 Å towards it.", "HSE06 often makes so wide a gap too narrow, by a few tenths of an eV or, in the widest, by over 2 eV, so levels may lie further from one edge or both than is given, and one just inside the true gap may be missed.", "The remaining notes are on the crystal's structure and ground state.", "The crystal lies 16 meV per atom above another structure of this formula, a measured one (COD 1526854) in space group I4_1/acd."]}, "run_times": {"this_property": ["Our DFT code, r²SCAN single point, 2 runs (6 atoms): 5 s (75 k-points) and 6 s (300 k-points) on 4 vCPUs (AMD EPYC).", "Our DFT code, r²SCAN single point with band energies, 2 runs (6 atoms, 75 k-points): 5 s (bands at 11 k-points) and 6 s (bands at 96 k-points) on 4 vCPUs (AMD EPYC).", "Our DFT code, HSE06 single point with band energies (6 atoms, 48 k-points, bands at 2 k-points): 14 s on 16 vCPUs (Intel Xeon).", "Our DFT code, r²SCAN single point with band energies (6 atoms, 128 k-points, bands at 4 k-points): 6 s on 4 vCPUs (Intel Xeon).", "Our DFT code, r²SCAN DFPT Γ-point phonons, permittivity and Born charges with their ground state (6 atoms, 75 k-points, further k-points of its own for the field's response): 11 s on 4 vCPUs (AMD EPYC).", "pydefect, finite-size charge corrections, 12 runs: 2 to 4 s each on 4 vCPUs, summing to 29 s.", "Its runs, timed or not, include those on the perfect crystal, and the semilocal search for the defect's structures."]}}